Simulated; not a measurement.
{"formula": "CaAu2Zn2In", "space_group": "P-3m1", "property": "Mössbauer parameters", "of": {"nucleus": "197Au"}, "method": {"name": "r²SCAN", "program": "dft", "known_error": "Those of linear gold(I) were 11 to 38% too small, and those of square-planar gold(III) up to 1.9 mm/s off, most of all where the measured one is near zero."}, "notes": ["Spin–orbit coupling is left out, which can move the gradients at and beside Au and In. In our tests it moved some heavy elements' by next to nothing, and Bi's in Bi₂Se₃ by over half.", "The line was fitted to shifts from −1.47 to +2.45 mm/s, so one outside that range may be further off."], "structure": {"cell": {"a": 4.48, "c": 6.912}, "sites": [["Ca", "1a", 0, 0, 0], ["Au", "2d", "1/3", "2/3", 0.2807], ["Zn", "2d", "1/3", "2/3", 0.7209], ["In", "1b", 0, 0, 0.5]], "relaxed_in": "r²SCAN", "starting_structure": "a calculated one from the Alexandria database"}, "values": {"sites": {"Au": {"isomer_shift_mm_per_s": null, "quadrupole_splitting_mm_per_s": 2.01, "Vzz_1e21_V_per_m2": 19.0, "asymmetry": 0, "Vzz_axis": "along c"}}}, "ground_state": {"method": "r²SCAN", "program": "dft", "energy_above_hull_meV_per_atom": 42, "magnetic_order": "none"}, "notes_on_the_results": {"notes": ["The parameters are for atoms at rest. Velocities are for the γ ray of 77.3 keV. The splitting has the sign of eQVzz, for the ground level's tabulated quadrupole moment Q of +547 mb (Stone, IAEA, INDC(NDS)-0833, 2021).", "At Au the isomer shift comes out as +4.96 mm/s.", "By Löwdin's projections in the DFT code, Au's d orbitals hold 9.70 electrons, and dxy + dx²−y² − (dxz + dyz)/2 − dz² is −0.05, with z along the axis of Vzz. These counts move charge from anions to cations, so they compare only between sites with like neighbours, and to about 0.03 electron. A positive imbalance makes Vzz more positive, but uneven p orbitals, which aren't counted, often outweigh it.", "The isomer shift is against a source in Pt, from the density at the nucleus by a straight line that is fitted to the measured shifts of 12 sites. It misses those by nearly a fifth of their range, so the shift isn't given as a value."]}, "run_times": {"this_property": ["r²SCAN single point with electric field gradients (6 atoms, 3,600 k-points): 56 s on 4 vCPUs (Intel Xeon).", "r²SCAN single point with electric field gradients on a coarser k-mesh as a check (6 atoms, 1,728 k-points): 41 s on 4 vCPUs (Intel Xeon).", "r²SCAN single point (6 atoms, 847 k-points): 15 s on 4 vCPUs (AMD EPYC).", "Together these used 7.5 vCPU-minutes."]}}